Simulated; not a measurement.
{"film": "amorphous In–Zn oxide (In:Zn = 1:2)", "defect": "one added H", "method": "Plane-wave PAW DFT in VASP 6.6.1, with the potentials In_d, Ga_d_GW, Zn, O and H, at 450 eV, in a periodic amorphous cell of about 72 metal atoms, made self-consistent at the one k-point (¼, ¼, ¼). Each run begins with a rough one in PBEsol, which in a charged cell gives a BRMIX warning, as it starts from neutral atoms. Every run is a single point at a structure that r²SCAN relaxed in our DFT code, in a cell that a learned potential had quenched. A defect's structure is a minimum from a search about one site. It needn't be the lowest there, nor its charge the stable one. The cell has one defect for about 100 O, and a uniform background cancels any charge. Its O are matched to the perfect film's by the least movement, which also names any vacant site, and a distance from the defect is from the nearest of that site and its H. r²SCAN and LAK are meta-GGAs, and HSE06 is a screened hybrid. A shift is a core electron's binding energy, as XPS sees it, less its element's mean in the perfect cell. An initial-state shift has no hole, and is that of the depth of r²SCAN's 1s level, for the metals too. A shift with the hole comes from the cost in total energy of taking an electron from one atom's O 1s, In 3d, Ga 2p or Zn 2p shell and out of the cell, while the valence electrons relax, without spin, and the atoms and the other core electrons are held. That cost less the 1s level's depth is set against its mean over eight O, or two atoms of that metal, drawn at random from the perfect cell, and the difference is added to the initial-state shift. A defect's cell is aligned with the perfect one on the levels of the half of the atoms that lie furthest from the defect. The atoms described are any hydroxyl's O, the nearest metal to any H on metal and, where electrons are trapped, the nearby metal or pair of metals whose spheres gain most s electrons in r²SCAN. Beside an H, those must also match the metals that hold the electrons in our DFT code. If that leaves no O or no metal, the most changed one is added, which is that within 4 Å whose 1s level the defect moves most, up or down. In, Ga and Zn count as bonded to O within 2.65, 2.35 and 2.5 Å, and to H within 2.45, 2.2 and 2.25, and H to O within 1.3.", "film's_making": "The film is modelled by 7 cubic, periodic and stoichiometric cells of 156 atoms, with no surface and no hydrogen of their own. A learned potential cooled each from a melt, at 10 K/ps from 1,900 to 700 K, at no pressure. 1 more of this film's cells was dropped for beginning to crystallise. r²SCAN relaxed the cells to zero pressure, though a cube keeps a shear stress of about 1 GPa, and aged them: it put a vacancy (neutral, and +2) or a proton at each O, or a hydride beside each metal atom, relaxed, undid that and relaxed again, and kept any form that was over 0.04 eV lower with no O–O or metal–metal bond. A wider search can still find lower ones. A sputtered or ALD film isn't made so, and its structure may differ.", "known_errors": "An initial-state shift can have the wrong sign beside a defect: in our first 450 or so defects, r²SCAN's hole added 0.4 to 1.0 eV at a hydroxyl, and took 0.3 to 1.0 eV from a metal with trapped electrons, 0.2 ± 0.1 from a hydride's metal and 0.1 ± 0.2 from an O beside a vacancy. Beside a charged defect that was alone, with no free carriers, the shifts would be roughly 0.2 eV higher for each positive charge and lower for each negative one, which can be 100% of them, and that isn't added. The few drawn atoms leave the zero of the shifts with a hole unsure by about 0.04 eV, or 8% of a shift of 0.5 eV. In five defects' cells, a cutoff of 600 eV or four k-points moved r²SCAN's shifts by at most 0.01 eV, or 2% of their mean size. Between gases, such shifts were within about 5% of those of PySCF with all electrons, though each metal had only two or three gases. No larger cell was tried, and no second code has repeated a film.", "lab_check": "Against hydroxyls' measured O 1s shifts in eight crystalline hydroxides and oxyhydroxides, r²SCAN's were 14% (0.16 eV) off on average, mostly too small, which passes our bar of 25%. LAK's and HSE06's were 12% off. In amorphous InGaZnO₄, ZnGa₂O₄ and ZnAl₂O₄, seven separations of O 1s from a metal's line, less the same in that metal's own oxide, were 92% (0.23 eV) off in r²SCAN, which misses that bar, though the sources themselves scatter by 0.1 to 0.3 eV. The shifts of metal–metal bonds in GaSe and InSe had the right sign and were 33% too small, but are too few for a test. No shift at a vacancy or a hydride was checked.", "series": "XPS shifts: added H atoms in amorphous In–Zn oxide (In:Zn = 1:2)", "cell": {"name": "cell 5, site 74", "atoms_with_no_defect": "In24 Zn48 O84", "side_Å": 12.48, "film's_density_g/cm³": 6.17}, "charge": "−1", "hydrogen_is": "H on metal", "atoms_within_4_Å_of_the_defect_or_described_below,_by_their_numbers_in_this_cell,_xyz_in_Å": "H 156: 0.00 0.00 0.00; Zn 26: 1.58 -0.13 0.19; In 1: -1.81 1.23 -0.11; Zn 70: -0.36 -1.01 2.17; O 84: -0.36 1.97 -1.53; O 100: -1.53 0.45 2.07; O 74: -1.13 -2.34 0.86; O 129: 1.60 -0.56 2.16; O 149: -2.28 -0.31 -1.54; O 148: 2.04 -2.07 -0.27; In 11: -0.59 0.43 -2.99; Zn 45: 0.48 -3.07 0.14; O 78: 1.42 -0.46 -2.86; O 86: 3.08 0.93 -0.34; Zn 64: -0.36 2.01 2.55; In 5: -2.66 -2.09 -0.54; O 142: -1.39 3.03 1.15; Zn 39: 2.37 -2.00 -2.14; In 23: -0.25 3.87 -0.55", "about_this_form": ["This form came from a search for H on metal, which usually isn't the lowest at this charge: in r²SCAN a hydroxyl beside a metal–metal bond is often lower."], "atoms": [{"line": "O 1s of atom 84", "is": "the most changed O within 4 Å", "neighbours_(and_how_many_O_each_metal_has)": "In at 2.14 Å (5 O), In at 2.14 Å (6 O), In at 2.16 Å (6 O)", "from_the_defect_Å": 2.52, "in_the_perfect_film": "Zn at 2.02 Å (4 O), In at 2.14 Å (6 O), In at 2.18 Å (6 O)", "moved_from_there_Å": 0.85, "initial-state_shift_in_r²SCAN_eV": -0.55, "of_which_the_change_from_the_perfect_film_eV": -0.76, "shift_with_the_hole_eV": {"r²SCAN": -0.7, "LAK": -0.68, "HSE06": -0.67}}, {"line": "Zn 2p of atom 26", "is": "the nearest metal to an H on metal", "neighbours": "O at 1.90, 2.02 and 2.05 Å; H at 1.60 Å; nearest metal Zn at 2.92 Å", "from_the_defect_Å": 1.6, "in_the_perfect_film": "O at 1.92, 1.95, 2.02 and 2.10 Å; nearest metal Zn at 3.16 Å", "moved_from_there_Å": 0.56, "initial-state_shift_in_r²SCAN_eV": 0.28, "of_which_the_change_from_the_perfect_film_eV": 0.55, "shift_with_the_hole_eV": {"r²SCAN": -0.1, "LAK": -0.13, "HSE06": -0.15}}], "other_atoms_within_4_Å": {"columns": "the atom (and its neighbours), its distance from the defect in Å, its initial-state shift in r²SCAN, and the change in that from the perfect film, in eV", "rows": ["In 1 (6 O and 1 H, was 6 O) 2.19 -0.08 0.12", "Zn 70 (4 O) 2.42 0.12 0.10", "O 100 (In2Zn2) 2.61 0.10 0.22", "O 74 (InZn3) 2.74 0.37 -0.01", "O 129 (InZn3, was Zn4) 2.74 -0.09 0.16", "O 149 (In4) 2.77 0.24 0.02", "O 148 (Zn4) 2.92 0.53 0.05", "In 11 (6 O) 3.08 0.35 -0.10", "Zn 45 (4 O) 3.11 0.19 0.05", "O 78 (In2Zn2) 3.23 0.10 0.05", "O 86 (InZn3) 3.23 0.02 0.12", "Zn 64 (4 O, was 5 O) 3.27 0.45 0.71", "In 5 (4 O) 3.42 0.40 0.01", "O 142 (In3Zn) 3.53 0.42 -0.05", "Zn 39 (4 O) 3.77 -0.03 0.02", "In 23 (5 O, was 4 O) 3.92 0.47 -0.33"]}, "initial-state_shifts_in_r²SCAN_of_the_cell's_84_O": {"mean_change_from_the_perfect_film_of_the_9_within_4_Å_eV": -0.02, "greatest_eV": {"here": 0.67, "at_the_same_sites_in_the_perfect_film": 0.74}, "number_over_+0.8_eV": {"here": 0, "at_the_same_sites_in_the_perfect_film": 0}}, "rough_addition_to_the_shifts_beside_the_defect_if_it_were_alone,_with_no_background_or_free_carriers,_as_a_point_charge_in_the_film's_calculated_static_permittivity_eV": -0.19, "mean_seconds_for_one_hole_on_16_vCPUs,_with_the_last_two_starting_from_r²SCAN's_orbitals": {"the start in PBEsol": 178, "r²SCAN": 360, "LAK": 432, "HSE06": 1770}, "run_times": ["r²SCAN ground state, with core levels and field gradients, in VASP, 2 runs (156 to 157 atoms): 500 to 573 s each on 16 vCPUs (AMD EPYC).", "single points with a core hole in r²SCAN, then LAK, then HSE06, in VASP, 2 runs (157 atoms): 2,647 to 2,835 s each on 16 vCPUs (Intel Xeon).", "LAK ground state, with core levels and field gradients, in VASP (157 atoms): 604 s on 16 vCPUs (AMD EPYC).", "HSE06 ground state, with core levels and field gradients, in VASP (157 atoms): 2,264 s on 16 vCPUs (Intel Xeon)."]}